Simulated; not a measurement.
{"formula": "Pb2HgO2Cl2", "space_group": "C2/m", "property": "orbital make-up of the electronic states", "method": {"name": "r²SCAN+rVV10, with Löwdin's projections of the states", "program": "our DFT code", "known_error": "In our tests on 61 crystals, our DFT code and VASP agreed within 0.05 eV on a centre and 1 point on a share nine times in ten, but another choice of orbitals often changes a share by 10 to 60% of itself, and typically moves a centre by 0.1 eV, or by 0.3 for an early metal's d and 0.7 for a metal's p."}, "notes": ["Our DFT code projects the states on free atoms' orbitals, made orthogonal by Löwdin's method, and our own script averages over energy, so counts and shares are approximate.", "A shell's centre is the mean energy of the middle 80% of its filled states, over all its element's atoms, and its marks are the means around their 10% and 90% points. Its count includes its share of the bonds, so a formally empty shell has one too.", "What a shell has below the lowest energy that is counted, as in the 2s bands of N, O and F, is left out, so its count can be short.", "Energies are from the valence-band top, and states are counted down to −12 eV, or −17 for Pb 6s and Hg 5d. A shell may have gaps between its marks, so its centre is a mean and needn't be a level. Weight in a distant band can pull a mark far out, and the centre too.", "The shares of the highest filled and the lowest empty state are means over any states that are degenerate with them. Those within 0.3 eV can differ, since a flatter band nearby can outweigh that state.", "The rest of the states lies in shells that aren't named, such as most elements' outer s, or in no orbital, as between the atoms. Most metals' empty p shells aren't projected on, so their neighbours' counts and shares take in part of that weight.", "These states are calculated without spin–orbit coupling, which would split Hg 5d and Pb 6p.", "The remaining notes are on the crystal's structure and ground state.", "The gap in r²SCAN+rVV10 is typically 20 to 30% too narrow, by our tests.", "With spin–orbit coupling a gap in r²SCAN+rVV10 is usually too narrow, so it needn't be nearer the real one than the gap without."], "structure": {"cell": {"a": 11.723, "b": 3.907, "c": 7.841, "beta": 123.06}, "sites": [["Pb", "4i", 0.18, 0, 0.753], ["Hg", "2a", 0, 0, 0], ["O", "4i", 0.1933, 0, 0.0653], ["Cl", "4i", 0.4314, 0, 0.662]], "relaxed_in": "r²SCAN+rVV10", "starting_structure": "a calculated one from the Materials Project"}, "values": {"filled_shells": {"Pb 6s": {"electrons_per_atom": 1.9, "centre_eV": -6.01, "lower_mark_eV": -7.9, "upper_mark_eV": -0.9}, "Pb 6p": {"electrons_per_atom": 1.0, "centre_eV": -2.98, "lower_mark_eV": -5.4, "upper_mark_eV": -1.1}, "Hg 5d": {"electrons_per_atom": 9.8, "centre_eV": -5.87, "lower_mark_eV": -7.0, "upper_mark_eV": -3.7}, "O 2p": {"electrons_per_atom": 5.0, "centre_eV": -2.93, "lower_mark_eV": -7.0, "upper_mark_eV": -0.9}, "Cl 3p": {"electrons_per_atom": 5.6, "centre_eV": -2.15, "lower_mark_eV": -4.0, "upper_mark_eV": -1.0}}, "shares_within_0.3_eV_of_the_valence_band_top_percent": {"O 2p": 45, "Cl 3p": 25, "Pb 6s": 18, "Pb 6p": 5, "Hg 5d": 5, "the rest": 2}, "shares_within_0.3_eV_of_the_conduction_band_bottom_percent": {"Pb 6p": 57, "O 2p": 9, "Cl 3p": 4, "Hg 5d": 3, "Pb 6s": 1, "the rest": 26}, "shares_of_the_highest_filled_state_percent": {"O 2p": 41, "Cl 3p": 30, "Pb 6s": 17, "Hg 5d": 6, "Pb 6p": 3, "the rest": 2}, "shares_of_the_lowest_empty_state_percent": {"Pb 6p": 81, "O 2p": 3, "Cl 3p": 2, "Pb 6s": 1, "the rest": 14}}, "ground_state": {"method": "r²SCAN+rVV10", "program": "our DFT code", "energy_above_hull_meV_per_atom": 0, "magnetic_order": "none"}, "run_times": {"this_property": ["Our DFT code, r²SCAN+rVV10 single point with density of states (7 atoms, 7×7×7 k-mesh, 16×16×16 k-mesh for the density of states): 28 s on 16 vCPUs (AMD EPYC)."]}}